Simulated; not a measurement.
{"formula": "BiMgCrO5", "space_group": "P2_1/c", "property": "effective masses", "method": {"name": "r²SCAN+U without spin–orbit coupling or phonons, as the bare bands' conductivity masses, averaged over each edge's carriers at 300 K", "program": "The DFT code and BoltzTraP2 26.3.1"}, "notes": ["A carrier's mass is the harmonic mean over directions.", "The distance to the next band is the least at one k-point, among the states within 0.1 eV of the edge.", "A density-of-states mass is that of one band with both spins which would hold as many carriers.", "The moments are held in their order, which a real crystal may have lost at 300 K. Another order, even of nearly the same energy, can halve or double a heavy mass.", "These masses can depend strongly on the U, and with the same U two codes differed by a quarter in one of our tests. Real carriers in such a crystal may hop as small polarons, which are left out.", "Coordinates of k are in the reciprocal axes of the conventional cell.", "The remaining notes are on the crystal's structure and ground state.", "r²SCAN+U can choose the wrong magnetic order, or give one to a crystal that really has none."], "caution": "Some of these results are doubtful; see the notes after them.", "values": {"electron_mass_mₑ": 7.3, "electron_masses_by_direction_mₑ": {"along b": 3.7, "at 4° from a": 9.8, "at 4° from the normal to the ab plane": 25}, "electron_density_of_states_mass_mₑ": 8.4, "effective_density_of_conduction_states_at_300_K_per_cm3": 6.1e+20, "conduction_bottom_at": "near k = (0.5, 0.37, −0.31)", "distance_to_the_next_conduction_band_of_its_spin_eV": 0.0, "distance_to_the_conduction_bottom_of_the_other_spin_eV": 0.99, "hole_mass_mₑ": 2.7, "hole_masses_by_direction_mₑ": {"along b": 1.8, "at 2° from a": 2.7, "at 2° from the normal to the ab plane": 4.9}, "hole_density_of_states_mass_mₑ": 1.7, "effective_density_of_valence_states_at_300_K_per_cm3": 5.7e+19, "valence_top_at": "zone-boundary point k = (0.5, 0, 0)", "distance_to_the_next_valence_band_of_its_spin_eV": 0.02, "distance_to_the_valence_top_of_the_other_spin_eV": 1.91}, "structure": {"cell": {"a": 5.289, "b": 11.605, "c": 7.787, "beta": 112.6}, "sites": [["Bi", "4e", 0.0654, 0.0967, 0.1795], ["Mg", "4e", 0.4509, 0.0795, 0.8246], ["Cr", "4e", 0.1905, 0.6486, 0.973], ["O", "4e", 0.1465, 0.1729, 0.6367], ["O", "4e", 0.2375, 0.0251, 0.9835], ["O", "4e", 0.2642, 0.5744, 0.1748], ["O", "4e", 0.295, 0.5681, 0.8282], ["O", "4e", 0.3189, 0.7145, 0.5158]], "relaxed_in": "r²SCAN+U (U = 1 eV on Cr)", "starting_structure": "a calculated one from the Materials Project"}, "ground_state": {"method": "r²SCAN+U", "program": "dft", "energy_above_hull_meV_per_atom": 54, "magnetic_order": "ferromagnetic"}, "notes_on_the_results": {"notes": ["HSE06 puts the conduction bottom at zone-boundary point k = (0.5, 0, 0), so the electrons' masses may differ from these.", "The gap of these bands, 0.30 eV, is well under HSE06's, 1.84, but HSE06 can overstate the gaps of such compounds, so either may be the nearer.", "The real crystal may be a metal, without these band edges.", "The remaining notes are on the crystal's structure and ground state.", "The ground state's band edges weren't searched for again with spin–orbit coupling, so its gap with that may be too wide.", "In our tests on oxides of tetravalent or pentavalent Cr, so narrow a gap in r²SCAN with a U was typically a quarter of HSE06's. So it may be several times too narrow, though the only one that we could set against measurement was too wide."], "on_the_method": {"known_error": "We have no test on magnets or on bands as narrow as its electrons', whose masses depend strongly on the functional and the U, and whose real carriers often hop as small polarons."}}, "run_times": {"this_property": ["r²SCAN+U single point with band energies, 7 runs (32 atoms, 96 k-points, spin-polarised): from 32 s (bands at 1 k-point) to 3.7 min (bands at 320 k-points) on 16 vCPUs (AMD EPYC), summing to 12 min.", "BoltzTraP2, band interpolation and Boltzmann transport (32 atoms, 8 bands, 548 irreducible k-points): 28 s on 4 vCPUs (AMD EPYC).", "Together these used 3.2 vCPU-hours."]}}